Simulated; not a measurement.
{"formula": "Ca2Pt3O8", "space_group": "R-3m", "property": "refractive index and optical absorption", "method": {"name": "r²SCAN by independent particles, moved to HSE06's gap, without excitons, local fields, phonons or spin–orbit coupling", "program": "dft", "known_error": "In our tests on 54 crystals with direct gaps over 1.2 eV, it missed the refractive index measured below the gap by 3% on average, while Abbe numbers were about a quarter too high, and absorption near the edge was often only half the measured."}, "notes": ["If p, d or f levels of Pt form a band edge, spin–orbit coupling mixes them, which can brighten a weak or forbidden transition, though not one that parity forbids, and can shrink the spread between polarisations.", "If this gap lies between the filled and the empty d levels of Pt, excitations within that shell can absorb light far below it.", "The onsets share the error of HSE06's gap. We have no test on such crystals, and in our tests on nine compounds of Pd, Pt or Ir without moments, none an oxide, fluoride or chloride, HSE06 missed the measured gap by 0.3 eV on average, either way.", "Coordinates of k are in the reciprocal axes of the conventional cell.", "The remaining notes are on the crystal's structure and ground state.", "In our tests on compounds of Rh, Ir, Pd, Pt or Au with oxygen or a halogen, the gap in r²SCAN was typically 30 to 50% narrower than HSE06's, which may itself be too wide."], "caution": "Some of these results are doubtful; see the notes after them.", "values": {"refractive_index_at_long_wavelengths": 2.22, "electronic_permittivity": 4.92, "refractive_index_at_589_nm": 2.3, "refractive_index_at_589_nm_by_polarisation": {"across c": 2.38, "along c": 2.13}, "birefringence_at_long_wavelengths": 0.22, "birefringence_at_589_nm": 0.246, "abbe_number": 20, "onset_of_direct_absorption_at_1_per_μm_eV": 3.38, "onset_above_band_gap_eV": 0.47, "onset_of_direct_absorption_at_10_per_μm_eV": 4.03, "direct_absorption_at_589_nm_per_μm": 0, "efficiency_of_an_ideal_solar_cell_0.5_μm_thick_by_direct_absorption_percent": 2.2}, "structure": {"cell": {"a": 6.223, "c": 15.366}, "sites": [["Ca", "6c", 0, 0, 0.3548], ["Pt", "9d", 0.5, 0, 0.5], ["O", "6c", 0, 0, 0.1045], ["O", "18h", 0.149, 0.851, 0.2377]], "relaxed_in": "r²SCAN", "starting_structure": "a measured one from the Crystallography Open Database"}, "ground_state": {"method": "r²SCAN", "program": "dft", "energy_above_hull_meV_per_atom": 0, "magnetic_order": "none"}, "notes_on_the_results": {"notes": ["Every transition is moved up by 1.47 eV, which makes the least direct gap 3.08 eV, as in HSE06. The band gap in HSE06 is 2.91 eV, and without phonons nothing is absorbed between the two.", "The transition across r²SCAN's least direct gap, at a point near k = (0, 0.33, 0.1), is weak: its Kane energy 2|p|²/m is 0.01 eV, as a mean over polarisations (0.02 across c and 0.01 along c). The first transition at that point whose mean Kane energy is 1 eV or more lies 3.01 eV higher.", "Direct absorption that is under 1 per μm, but can still matter in a thick piece, begins at the least direct gap of 3.08 eV.", "Some polarisation reaches 1 per μm at 3.18 eV, and at 3.46 eV all of them do, a spread of 0.28 eV. By axis, it is first reached at 3.46 eV across c and 3.18 eV along c.", "Up to 10 eV, the mean ε₂, smoothed, has 5 peaks, of which the lowest in energy and the most prominent are 1.8 at 4.2 eV, 7.2 at 6.0 eV, 6.8 at 7.7 eV and 5.8 at 8.4 eV.", "Sunlight (AM1.5G) offers 2.4 mA/cm² above the band gap of 2.91 eV, of which a film 500 nm thick on a mirror, with no reflection at its front, absorbs 0.9. With only the radiative loss of a perfect absorber with that gap, a film's efficiency would be 2.2%.", "Spin–orbit coupling, which is left out, widens the least direct gap by 0.06 eV, and may move the onsets by as much.", "The remaining notes are on the crystal's structure and ground state.", "Learned potentials relaxed some other structures of this formula and put them higher, and DFT didn't calculate them, so one may still be lower."]}, "run_times": {"this_property": ["HSE06 single point with band energies (13 atoms, 108 k-points, bands at 2 k-points): 37 s on 16 vCPUs (AMD EPYC).", "r²SCAN single point with independent-particle optics, 2 runs (13 atoms, 98 k-points): 6 s (1 k-point for the optics, 44 empty bands) and 92 s (63 empty bands) on 4 vCPUs (AMD EPYC).", "Together these used 16 vCPU-minutes."]}}